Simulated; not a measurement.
{"material": "amorphous SiO₂/largely crystalline HfO₂ with an oxide layer of 75% Zr and 25% Hg", "family": "dipole layers between amorphous silica and largely crystalline hafnia", "design": {"dopant": "Zr", "codopant": "Hg", "share": 25}, "added_cations_1e14_per_cm2": {"Hg": 1.81, "Zr": 5.44}, "method": "Learned potentials made this structure. NEP89 quenched the two films, and PET-MAD relaxed them, and then, with every mass set to 25 u, melted the middle of the stack at 5000 K, held it at 3200 K for 4.5 ps, cooled it to 1400 K in 9 ps and then to 100 K, and relaxed it. r²SCAN at 500 eV (PAW, Γ point, dipole correction) then relaxed it for up to 12 steps, towards 0.12 eV/Å. Atoms tagged 0 stayed where the potentials put them, and those tagged 2 moved as one body. The undoped stacks' and crystalline oxides' values were calculated beforehand in the DFT code, with the same PAW files. A threshold shift is the vacuum step of a blank, which is the same stack with a layer of HfO₂, less this stack's.", "check_against_measurements": "This method missed its check: for six elements, differences between mean shifts were 0.32 V off, where 0.25 was allowed and predicting no change gives 0.44. That supports a large change's direction, and not its size. The other quantities are unchecked. No measured shift was compared for Hg. No measured shift was compared for Zr.", "limits": "There is no silicon channel, gate metal or fixed charge, and the layer was put at the interface by hand. The potentials have no explicit long-range electrostatics. PET-MAD's energies favour large dipoles more than r²SCAN's do, so it probably exaggerates differences between layers. The slab's free faces can set its gap. The melt's height is fixed by an assumed volume for each oxide, which the added thickness mostly repeats.", "note": "This is one small glass. Its step scatters from glass to glass by 0.6 to 1.2 V, depending on the layer, so only the mean of many is a prediction. A state's shares are as the DFT code divides it among the atoms, and another division would give other shares.", "zero_of_the_shifts": "The blank only adds HfO₂ to HfO₂, which should shift nothing, yet its vacuum step lies 0.26 ± 0.05 V from that of the stack with no layer, for an unknown cause. So the zero of these shifts is unsure by about that much, and those from the blank were mostly more negative than the measured ones.", "threshold_shift_of_all_cells_V": {"mean": -0.465, "standard_error": 0.078, "cells": 104, "mean_from_the_stack_with_no_layer": -0.166}, "r2SCAN": {"vacuum_step_hafnia_less_silica_eV": -1.461, "slab_gap_eV": 2.639, "highest_filled_state_shares": {"O": 0.91, "Si": 0.01, "Hf": 0.02, "Hg": 0.04, "Zr": 0.01}, "lowest_empty_state_shares": {"O": 0.47, "Si": 0.02, "Hf": 0.02, "Hg": 0.44, "Zr": 0.04}, "threshold_shift_V": -0.179, "largest_force_left_eV_per_angstrom": 1.025, "dopants": {"Hg": {"effective_coordination_number": 2.75, "oxygen_bond_angstrom": 2.172, "share_of_its_oxygens_on_Si": 0.5, "share_of_its_oxygens_on_Hf": 0.5}, "Zr": {"effective_coordination_number": 5.08, "oxygen_bond_angstrom": 2.077, "share_of_its_oxygens_on_Si": 0.24, "share_of_its_oxygens_on_Hf": 0.72}}, "Si_O_Si_bridges": 42, "oxygens_on_one_Si": 12, "O_O_bonds": 0}, "HSE06_on_that_structure": {"vacuum_step_hafnia_less_silica_eV": -1.57, "slab_gap_eV": 3.728}, "structure_from_the_learned_potentials": {"cell_angstrom": [10.5, 10.5, 29.0], "elements": "O O Si O Si O Si O O O O Si O Si O O Si O O O O O O Si O O O O Si O O O Si Si Si O O Si O O Si O Si O O Si Si O O Si O Si Si O Si Si O O O O O O O O O O O Si O O Si Si O O Hf Hf O O O Hf Hf O O O O Hf Hf O Hf O Hf Hf O O O O O O O Hf Hf O O O O O O O O O Hf Hf O O O Hf Hf O O Hf O Hf O O O O Hf O Hf Hf O Hf Hf O O O O O Hf O Hf O O O O Hg O Zr Zr Zr O O O O Zr Zr O O O O O Hg Zr O O O", "tags": "0000110011101101010100000011000010000101101100111010111101000110010010101112212211121221222121112122111121111221121212222122211122211222121212211111111111111111111111", "positions_angstrom": [[2.664, 7.051, 7.39], [5.564, 3.476, 7.862], [6.219, 0.589, 6.892], [2.446, 10.055, 8.802], [5.652, 4.943, 12.875], [5.878, 0.443, 10.134], [6.163, 3.412, 6.361], [1.375, 8.033, 5.357], [9.945, 0.318, 12.479], [6.698, 6.874, 10.0], [9.894, 8.31, 11.572], [8.824, 4.387, 7.179], [5.984, 0.296, 12.829], [9.17, 5.178, 16.597], [7.292, 1.156, 8.004], [0.596, 5.728, 11.271], [5.41, 6.345, 5.868], [4.069, 7.123, 9.722], [6.736, 7.254, 5.558], [0.322, 10.214, 10.023], [0.376, 8.959, 7.609], [8.032, 5.595, 7.859], [9.531, 3.603, 8.42], [0.558, 3.048, 8.442], [3.46, 4.846, 8.44], [6.916, 9.828, 6.157], [5.1, 6.128, 11.919], [7.642, 2.35, 10.52], [0.179, 8.973, 6.011], [4.008, 6.889, 5.174], [3.392, 2.081, 8.462], [5.607, 4.732, 5.544], [0.575, 4.088, 11.327], [7.649, 8.38, 6.349], [3.836, 6.4, 8.317], [9.908, 4.815, 6.039], [5.872, 1.86, 5.895], [9.717, 9.916, 11.161], [5.21, 6.528, 7.466], [1.223, 7.798, 9.785], [8.021, 3.183, 11.853], [7.77, 8.082, 7.96], [5.305, 7.234, 10.768], [9.294, 6.692, 9.683], [9.162, 8.438, 5.712], [3.307, 0.58, 7.839], [7.893, 6.803, 8.914], [7.968, 2.298, 13.275], [9.56, 3.689, 11.77], [0.934, 4.253, 5.933], [1.671, 3.475, 12.331], [4.21, 3.451, 8.725], [7.341, 0.95, 9.692], [2.016, 2.195, 19.161], [1.105, 9.23, 9.016], [5.178, 10.352, 11.484], [0.987, 2.714, 5.312], [4.361, 3.372, 10.343], [1.383, 4.032, 7.463], [1.86, 5.415, 5.3], [4.829, 0.07, 7.588], [1.018, 3.261, 9.966], [8.344, 10.332, 10.363], [2.594, 0.757, 6.384], [7.766, 3.491, 6.38], [4.676, 3.632, 13.026], [0.278, 0.039, 5.504], [2.464, 6.873, 5.77], [5.219, 8.724, 11.394], [0.528, 1.597, 7.693], [0.014, 7.11, 10.625], [1.073, 1.298, 6.163], [7.983, 9.156, 17.669], [9.81, 5.309, 18.115], [8.631, 5.242, 19.814], [2.511, 8.72, 23.406], [1.041, 8.723, 22.012], [7.758, 10.436, 19.868], [9.012, 8.731, 21.805], [2.513, 1.718, 23.405], [8.907, 8.68, 19.574], [10.262, 0.161, 20.111], [7.804, 7.032, 19.545], [1.366, 10.471, 23.826], [6.712, 8.299, 15.123], [2.512, 5.216, 23.403], [10.429, 3.469, 22.29], [9.961, 3.515, 20.213], [7.766, 5.221, 23.39], [3.81, 6.968, 23.775], [5.175, 6.97, 22.3], [3.782, 1.606, 19.728], [3.809, 10.469, 23.781], [7.49, 3.662, 19.344], [7.497, 1.611, 17.893], [8.944, 6.605, 15.959], [9.012, 1.72, 21.808], [5.114, 10.459, 20.134], [1.044, 5.218, 22.007], [5.173, 10.47, 22.302], [3.933, 5.266, 19.475], [7.062, 4.448, 12.187], [2.702, 7.193, 19.326], [1.218, 6.731, 16.652], [3.758, 8.724, 21.82], [3.737, 0.601, 11.526], [2.043, 4.822, 18.633], [4.964, 4.724, 17.858], [7.819, 4.294, 16.6], [6.288, 8.721, 22.006], [5.176, 3.469, 22.299], [8.571, 8.632, 15.757], [5.274, 0.109, 15.808], [6.29, 1.718, 22.013], [1.938, 1.16, 16.828], [10.431, 6.97, 22.288], [4.04, 8.627, 19.685], [9.063, 6.973, 23.758], [6.619, 10.468, 23.824], [7.765, 8.721, 23.391], [9.016, 5.222, 21.805], [6.466, 10.48, 18.368], [1.365, 3.47, 23.826], [9.061, 10.473, 23.768], [3.762, 1.717, 21.819], [4.856, 1.617, 18.014], [1.325, 3.186, 17.56], [0.149, 8.734, 18.314], [7.767, 1.719, 23.396], [10.427, 10.473, 22.293], [3.81, 3.466, 23.775], [3.876, 5.191, 15.392], [8.863, 1.901, 19.576], [6.29, 5.221, 22.005], [6.62, 3.474, 23.821], [1.368, 6.967, 23.821], [5.021, 6.886, 20.183], [9.06, 3.472, 23.761], [0.967, 6.69, 18.555], [3.762, 5.216, 21.819], [6.336, 3.297, 17.509], [1.044, 1.721, 22.01], [6.621, 6.972, 23.819], [10.36, 4.096, 16.002], [5.666, 2.597, 15.632], [1.219, 0.664, 13.366], [2.552, 6.039, 14.243], [1.684, 7.692, 15.058], [6.674, 0.982, 14.546], [4.926, 8.51, 15.927], [8.239, 0.124, 15.211], [3.101, 9.097, 15.187], [10.219, 1.845, 18.039], [2.974, 1.508, 14.004], [3.703, 1.521, 15.89], [3.456, 2.574, 11.93], [10.245, 6.923, 20.193], [4.595, 3.448, 20.178], [2.918, 3.49, 16.238], [2.68, 10.172, 19.358], [4.002, 6.815, 16.414], [9.316, 3.022, 14.627], [0.96, 0.153, 18.473], [10.449, 8.674, 14.906], [5.079, 8.938, 17.957], [5.599, 5.471, 14.398]]}, "structure_after_r2SCAN": {"cell_angstrom": [10.5, 10.5, 29.0], "elements": "O O Si O Si O Si O O O O Si O Si O O Si O O O O O O Si O O O O Si O O O Si Si Si O O Si O O Si O Si O O Si Si O O Si O Si Si O Si Si O O O O O O O O O O O Si O O Si Si O O Hf Hf O O O Hf Hf O O O O Hf Hf O Hf O Hf Hf O O O O O O O Hf Hf O O O O O O O O O Hf Hf O O O Hf Hf O O Hf O Hf O O O O Hf O Hf Hf O Hf Hf O O O O O Hf O Hf O O O O Hg O Zr Zr Zr O O O O Zr Zr O O O O O Hg Zr O O O", "tags": "0000110011101101010100000011000010000101101100111010111101000110010010101112212211121221222121112122111121111221121212222122211122211222121212211111111111111111111111", "positions_angstrom": [[2.664, 7.051, 7.39], [5.564, 3.476, 7.862], [6.219, 0.589, 6.892], [2.446, 10.055, 8.802], [5.756, 5.008, 12.802], [5.87, 0.488, 10.08], [6.163, 3.412, 6.361], [1.375, 8.033, 5.357], [9.973, 0.306, 12.423], [6.725, 6.9, 9.982], [9.878, 8.3, 11.545], [8.824, 4.387, 7.179], [5.888, 0.337, 12.748], [9.4, 5.195, 16.067], [7.292, 1.156, 8.004], [0.601, 5.723, 11.262], [5.41, 6.345, 5.868], [4.067, 7.133, 9.712], [6.736, 7.254, 5.558], [0.291, 10.212, 9.983], [0.376, 8.959, 7.609], [8.032, 5.595, 7.859], [9.531, 3.603, 8.42], [0.558, 3.048, 8.442], [3.46, 4.846, 8.44], [6.916, 9.828, 6.157], [5.175, 6.204, 11.89], [7.718, 2.326, 10.472], [0.179, 8.973, 6.011], [4.008, 6.889, 5.174], [3.392, 2.081, 8.462], [5.607, 4.732, 5.544], [0.575, 4.08, 11.328], [7.649, 8.38, 6.349], [3.836, 6.4, 8.317], [9.908, 4.815, 6.039], [5.872, 1.86, 5.895], [9.698, 9.903, 11.123], [5.21, 6.528, 7.466], [1.241, 7.808, 9.796], [8.065, 3.105, 11.856], [7.77, 8.082, 7.96], [5.328, 7.282, 10.715], [9.327, 6.685, 9.647], [9.162, 8.438, 5.712], [3.307, 0.58, 7.839], [7.916, 6.806, 8.905], [7.978, 2.195, 13.199], [9.58, 3.675, 11.781], [0.934, 4.253, 5.933], [1.691, 3.476, 12.32], [4.21, 3.451, 8.725], [7.355, 0.945, 9.672], [2.156, 2.152, 18.715], [1.106, 9.23, 9.01], [5.112, 10.398, 11.384], [0.987, 2.714, 5.312], [4.395, 3.393, 10.348], [1.383, 4.032, 7.463], [1.86, 5.415, 5.3], [4.829, 0.07, 7.588], [1.023, 3.261, 9.962], [8.304, 10.283, 10.351], [2.594, 0.757, 6.384], [7.766, 3.491, 6.38], [4.554, 3.903, 13.146], [0.278, 0.039, 5.504], [2.464, 6.873, 5.77], [5.193, 8.77, 11.325], [0.528, 1.597, 7.693], [0.025, 7.103, 10.614], [1.073, 1.298, 6.163], [8.16, 9.122, 17.187], [9.927, 5.406, 17.626], [8.783, 5.248, 19.328], [2.683, 8.708, 22.913], [1.213, 8.711, 21.519], [7.93, 10.432, 19.378], [9.184, 8.719, 21.312], [2.685, 1.706, 22.912], [9.057, 8.679, 19.092], [10.436, 0.133, 19.619], [7.949, 7.038, 19.112], [1.538, 10.459, 23.334], [7.242, 8.833, 14.538], [2.684, 5.204, 22.91], [10.601, 3.457, 21.797], [10.126, 3.503, 19.695], [7.938, 5.209, 22.897], [3.982, 6.957, 23.283], [5.347, 6.958, 21.807], [3.925, 1.585, 19.263], [3.981, 10.457, 23.288], [7.636, 3.683, 18.85], [7.683, 1.61, 17.431], [9.194, 6.665, 15.442], [9.184, 1.708, 21.315], [5.281, 10.438, 19.645], [1.216, 5.207, 21.514], [5.345, 10.458, 21.81], [4.097, 5.249, 18.98], [7.046, 4.356, 12.085], [2.866, 7.167, 18.849], [1.341, 6.752, 16.189], [3.93, 8.712, 21.327], [3.678, 0.648, 11.373], [2.206, 4.809, 18.132], [5.088, 4.749, 17.268], [8.033, 4.323, 16.096], [6.46, 8.709, 21.514], [5.348, 3.457, 21.807], [9.094, 8.72, 15.381], [5.699, -0.002, 15.819], [6.462, 1.706, 21.52], [2.173, 1.025, 16.394], [10.603, 6.958, 21.796], [4.218, 8.585, 19.203], [9.235, 6.961, 23.265], [6.792, 10.456, 23.332], [7.937, 8.71, 22.899], [9.188, 5.21, 21.312], [6.584, 10.478, 17.887], [1.537, 3.458, 23.334], [9.233, 10.461, 23.275], [3.934, 1.705, 21.326], [5.044, 1.654, 17.619], [1.522, 3.163, 17.091], [0.255, 8.72, 17.745], [7.939, 1.707, 22.903], [10.599, 10.461, 21.8], [3.982, 3.454, 23.283], [4.107, 5.097, 15.1], [9.053, 1.869, 19.077], [6.462, 5.209, 21.513], [6.792, 3.462, 23.328], [1.54, 6.956, 23.328], [5.182, 6.839, 19.696], [9.232, 3.46, 23.268], [1.124, 6.669, 18.087], [3.934, 5.204, 21.326], [6.567, 3.315, 17.014], [1.216, 1.709, 21.518], [6.794, 6.96, 23.326], [10.608, 4.06, 15.637], [5.911, 2.423, 15.245], [1.329, 0.358, 13.38], [2.766, 5.938, 13.916], [2.268, 7.686, 14.771], [7.021, 0.679, 14.316], [5.385, 8.428, 15.485], [8.896, 0.328, 15.014], [3.719, 9.188, 14.693], [10.401, 1.793, 17.517], [3.095, 1.44, 13.776], [3.999, 1.391, 15.539], [3.465, 2.627, 11.946], [10.416, 6.945, 19.706], [4.749, 3.451, 19.671], [3.155, 3.368, 15.866], [2.872, 10.125, 18.859], [4.007, 6.942, 15.911], [9.667, 2.354, 14.697], [1.152, 0.119, 17.979], [11.042, 8.851, 14.574], [5.357, 8.758, 17.55], [5.886, 5.647, 14.302]]}, "run_times": ["melt and quench of 2 cells with the learned potential PET-MAD, 64 runs (166 atoms): 2,075 to 6,027 s each on 4 vCPUs (AMD EPYC, Intel Xeon).", "r²SCAN relaxation, 120 runs (166 atoms): 161 to 1,134 s each on 16 vCPUs (AMD EPYC, Intel Xeon).", "HSE06 single point, 3 runs (166 atoms): 475 to 554 s each on 16 vCPUs (AMD EPYC)."]}